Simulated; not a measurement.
{"formula": "Ba2PdO3", "space_group": "Immm", "property": "refractive index and optical absorption", "method": {"name": "r²SCAN by independent particles, moved to HSE06's gap, without excitons, local fields, phonons or spin–orbit coupling", "program": "dft", "known_error": "In our tests on 54 crystals with direct gaps over 1.2 eV, it missed the refractive index measured below the gap by 3% on average, while Abbe numbers were about a quarter too high, and absorption near the edge was often only half the measured."}, "notes": ["The onsets share the error of HSE06's gap. We have no test on such crystals, and in our tests on nine compounds of Pd, Pt or Ir without moments, none an oxide, fluoride or chloride, HSE06 missed the measured gap by 0.3 eV on average, either way.", "Coordinates of k are in the reciprocal axes of the conventional cell."], "caution": "Some of these results are doubtful; see the notes after them.", "values": {"refractive_index_at_long_wavelengths": 2.2, "electronic_permittivity": 4.83, "refractive_index_at_589_nm": 2.31, "refractive_index_at_589_nm_by_polarisation": {"along a": 2.13, "along b": 2.37, "along c": 2.41}, "birefringence_at_long_wavelengths": 0.227, "birefringence_at_589_nm": 0.284, "abbe_number": null, "onset_of_direct_absorption_at_1_per_μm_eV": 3.16, "onset_above_band_gap_eV": 1.48, "onset_of_direct_absorption_at_10_per_μm_eV": 3.49, "direct_absorption_at_589_nm_per_μm": 0, "efficiency_of_an_ideal_solar_cell_0.5_μm_thick_by_direct_absorption_percent": 2.7}, "structure": {"cell": {"a": 3.847, "b": 4.101, "c": 13.315}, "sites": [["Ba", "4i", 0, 0, 0.3546], ["Pd", "2a", 0, 0, 0], ["O", "2d", 0.5, 0, 0.5], ["O", "4i", 0, 0, 0.1546]], "relaxed_in": "r²SCAN", "starting_structure": "a measured one from the Crystallography Open Database"}, "ground_state": {"method": "r²SCAN", "program": "dft", "energy_above_hull_meV_per_atom": 0, "magnetic_order": "none"}, "notes_on_the_results": {"notes": ["Every transition is moved up by 1.32 eV, which makes the least direct gap 2.13 eV, as in HSE06. The band gap in HSE06 is 1.68 eV, and without phonons nothing is absorbed between the two.", "The transition across r²SCAN's least direct gap, at the zone-boundary point k = (0, 0, 1), is forbidden or nearly so: its Kane energy 2|p|²/m is under 0.01 eV. The first transition at that point whose mean Kane energy is 1 eV or more lies 3.04 eV higher.", "Direct absorption that is under 1 per μm, but can still matter in a thick piece, begins at the least direct gap of 2.13 eV.", "Some polarisation reaches 1 per μm at 3.06 eV, and at 3.48 eV all of them do, a spread of 0.42 eV. By axis, it is first reached at 3.48 eV along a, 3.16 eV along b and 3.06 eV along c.", "Up to 9 eV, the mean ε₂, smoothed, has peaks of 3.8 at 3.7 eV, 3.0 at 4.5 eV and 6.7 at 6.7 eV.", "The mean index rises by 0.1015 from 656 to 486 nm, for an Abbe number of 12.9, which doesn't count, since the crystal absorbs at or near those wavelengths.", "Sunlight (AM1.5G) offers 23.0 mA/cm² above the band gap of 1.68 eV, of which a film 500 nm thick on a mirror, with no reflection at its front, absorbs 2.2. With only the radiative loss of a perfect absorber with that gap, a film's efficiency would be 2.7%. That counts only direct absorption. With so indirect a gap a real film also absorbs with a phonon's help, as silicon does, and could be far more efficient. That is as uncertain as the absorption near the edge.", "The shift exceeds the gap that it corrects, so the strength of the absorption near the edge is uncertain.", "The remaining notes are on the crystal's structure and ground state.", "In r²SCAN, a gap as narrow as this crystal's is often half the real one, or less."]}, "run_times": {"this_property": ["HSE06 single point with band energies (6 atoms, 147 k-points, bands at 4 k-points): 29 s on 16 vCPUs (AMD EPYC).", "r²SCAN single point with independent-particle optics, 2 runs (6 atoms, 336 k-points): 7 s (1 k-point for the optics, 24 empty bands) and 5.0 min (37 empty bands) on 4 vCPUs (AMD EPYC).", "Together these used 28 vCPU-minutes."]}}